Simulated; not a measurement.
{"formula": "CsCrF4", "space_group": "P-62m", "property": "piezoelectric response", "method": {"name": "r²SCAN+U (U = 1 eV on Cr), from the Berry phases and stresses of strained cells, the Born charges and the vibrations at Γ, at 0 K, with those charges from Berry phases, and with the electronic permittivity in HSE06, in its magnetic order and averaged over that order's domains", "program": "dft", "known_error": "In our tests of r²SCAN on three crystals like wurtzite, d₃₃ was 2 to 20% from the measured one, and a soft crystal's coefficients, or those whose electrons' and atoms' parts largely cancel, can be much further off; none of those tests was on a magnet."}, "notes": ["Perturbation theory here doesn't take r²SCAN with spin, so the electronic permittivity, on which k² and g rest in part, is HSE06's. In our tests HSE06's electronic permittivity was 5% below the measured one in MnO, and 7 to 25% below PBEsol+U's in four oxides.", "The coefficients are the independent ones of one structural domain, in Voigt's notation, with x along a and y in the plane of a and b. e is for a held strain, and d for a free crystal. Both change sign in the inverted crystal.", "The remaining notes are on the crystal's structure and ground state.", "In our tests on five chlorides and bromides, the gap in r²SCAN with a U was up to 1.5 eV too narrow. We have tested no fluoride, whose gap may be several eV too narrow.", "r²SCAN+U can choose the wrong magnetic order, or give one to a crystal that really has none."], "caution": "Some of these results are doubtful; see the notes after them.", "structure": {"cell": {"a": 9.609, "c": 3.881}, "sites": [["Cs", "3f", 0.4272, 0, 0], ["Cr", "3g", 0.7746, 0, 0.5], ["F", "3f", 0.7785, 0, 0], ["F", "3g", 0.1676, 0, 0.5], ["F", "6k", 0.1613, 0.7219, 0.5]], "relaxed_in": "r²SCAN+U (U = 1 eV on Cr)", "starting_structure": "a measured one from the Crystallography Open Database"}, "values": {"largest_longitudinal_e_C_per_m2": 0.0, "largest_longitudinal_d_pC_per_N": 0.1, "largest_shear_d_pC_per_N": 0.1, "size_of_hydrostatic_d_pC_per_N": 0.0, "largest_longitudinal_g_mV_m_per_N": 1.1, "largest_thickness_coupling_k2_percent": 0.0, "largest_shear_thickness_coupling_k2_percent": 0.0, "largest_clamped_film_e31f_C_per_m2": 0.0, "largest_harvesting_figure_GPa": 0.0, "e_C_per_m2": {"e11": 0.0}, "d_pC_per_N": {"d11": -0.1}, "elastic_constants_GPa": {"C11": 50.7, "C12": 17.0, "C13": 16.7, "C33": 162, "C44": 16.7}}, "ground_state": {"method": "r²SCAN+U", "program": "dft", "energy_above_hull_meV_per_atom": 0, "magnetic_order": "antiferromagnetic"}, "notes_on_the_results": {"notes": ["The longitudinal e is largest in size along a, at 0.00 C/m². Of that, −0.04 comes from the electrons with the atoms held, and +0.04 from the atoms' shifts.", "A plate's most nearly longitudinal thickness vibration has a coupling k² of under 0.1%, however the plate is cut. A shear thickness vibration's k² is under 0.1% in any cut.", "In a film that its substrate holds in the plane, the transverse coefficient e₃₁,f, which is the charge on its faces for a stretch in the plane, is up to 0.00 C/m² in size, with the film's normal along a. The harvesting figure e₃₁,f²/ε is under 0.1 GPa.", "In size, the largest longitudinal d is 0.1 pC/N, along a. The largest voltage coefficient g of a plate with electrodes on its faces, which is d over the free crystal's permittivity, both along its normal, is 1.1 mV m/N, along a. The largest shear coefficient of any cut is 0.1 pC/N in size, with the field along the lattice's [1 −1 0], and the shear in a plane that contains the field. The crystal isn't polar, so an equal pressure on all sides gives no polarisation.", "No total e here reaches 0.1 C/m², and two programs' values can differ by 0.02 C/m², so e and the figures that follow from it are rough.", "For comparison, the crystal was relaxed again and calculated wholly in PBEsol, with a U of 2.8 eV on Cr. Its volume there is 0.9% smaller. Its gap on the k-mesh is then 2.88 eV. That gives a largest longitudinal e of 0.03 C/m² and d of 1.0 pC/N. That relaxation, and any run in PBEsol with phonons or Berry phases, count in this record's times, but not in its values.", "The remaining notes are on the crystal's structure and ground state.", "In its magnetic order, a distortion shifts atoms by up to 0.01 Å, which is averaged out in the structure that is given."]}, "run_times": {"this_property": ["r²SCAN+U finite-difference Γ-point phonons with their ground state (36 atoms, 16 k-points, spin-polarised): 9.2 min on 16 vCPUs (AMD EPYC).", "r²SCAN+U single point with Berry-phase polarisation, 48 runs (36 atoms, spin-polarised): from 18 s to 46 s (both of those: 3×3×3 k-mesh) on 16 vCPUs, summing to 25 min.", "HSE06 single point (36 atoms, 6 k-points, spin-polarised): 59 s on 16 vCPUs (AMD EPYC).", "HSE06 DFPT permittivity and Born charges with their ground state (36 atoms, 6 k-points, spin-polarised): 15 min on 32 vCPUs (Intel Xeon).", "PBEsol+U single point (36 atoms, 16 k-points, spin-polarised): 29 s on 4 vCPUs (AMD EPYC).", "PBEsol+U single point (36 atoms, 72 k-points, spin-polarised): 28 s on 16 vCPUs (AMD EPYC).", "PBEsol+U relaxation (36 atoms, 16 k-points, spin-polarised, 5 steps): 22 s on 16 vCPUs (AMD EPYC).", "PBEsol+U single point with band energies, 2 runs (36 atoms, 72 k-points, spin-polarised): 51 s (bands at 36 k-points) and 53 s (bands at 29 k-points) on 16 vCPUs (AMD EPYC).", "PBEsol+U DFPT Γ-point phonons, permittivity and Born charges with their ground state (36 atoms, 36 k-points, further k-points of its own for the field's response, spin-polarised): 4.9 min on 16 vCPUs (AMD EPYC).", "PBEsol+U single point with Berry-phase polarisation, 7 runs (36 atoms, 36 k-points, spin-polarised): 16 to 24 s each on 16 vCPUs, summing to 2.3 min.", "Together these used 20 vCPU-hours."]}}